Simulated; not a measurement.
{"formula": "BaSr4Te5", "space_group": "I4/mmm", "property": "Seebeck coefficient against doping and temperature", "of": {"carriers": "holes"}, "method": {"name": "Boltzmann equation at a constant relaxation time, on HSE06's bands with spin–orbit coupling, as our own script fitted them to its levels and r²SCAN's", "program": "The DFT code and BoltzTraP2 26.3.1", "known_error": "In our only tests with gaps over 1 eV in r²SCAN, on three oxides and TiCoSb, whose gaps reach 2.2 eV, it fell short of all 14 measured coefficients, typically by a third. Our checks add no k-points between the lines that a note describes, so a value can occasionally be off by several times what they show, above all where many bands cross near an edge, as in a supercell."}, "notes": ["Each mass is that of one parabolic band with as many holes and the same conductivity or Seebeck coefficient.", "The values without an axis are for grains of all orientations side by side.", "While one sign of carrier conducts, the coefficient depends on how the relaxation time changes with energy, and not on its length. The second set of values has scattering in proportion to the density of states, which in doped crystals missed measurements by more, nearly always falling short, and sometimes had the wrong sign.", "The highest power factor is sought among the dopings of 10¹⁷ to 10²¹ per cm³ that give the coefficient the carriers' own sign, and leave the Fermi level within 0.5 eV of the gap.", "Doping only moves the Fermi level in the static crystal's bands, which is crude at 10²¹ per cm³. Phonon drag and polarons are left out, and whether the crystal can be so doped or so heated isn't calculated.", "The remaining notes are on the crystal's structure and ground state.", "The gap in r²SCAN+rVV10 is typically 20 to 30% too narrow, by our tests.", "With spin–orbit coupling a gap in r²SCAN+rVV10 is usually too narrow, so it needn't be nearer the real one than the gap without."], "structure": {"cell": {"a": 4.773, "c": 33.679}, "sites": [["Ba", "2a", 0, 0, 0], ["Sr", "4e", 0, 0, 0.201], ["Sr", "4e", 0, 0, 0.3986], ["Te", "2b", 0, 0, 0.5], ["Te", "4e", 0, 0, 0.1026], ["Te", "4e", 0, 0, 0.2997]], "relaxed_in": "r²SCAN+rVV10", "starting_structure": "a calculated one from the Alexandria database"}, "values": {"net_doping_per_cm3": [1e+18, 1e+19, 1e+20, 1e+21], "seebeck_coefficient_microvolt_per_K": {"300 K": [459, 266, 101, 26], "600 K": [552, 356, 172, 54], "900 K": [610, 412, 222, 82]}, "seebeck_coefficient_with_scattering_by_density_of_states_microvolt_per_K": {"300 K": [403, 213, 63, 4], "600 K": [494, 298, 119, 9], "900 K": [547, 349, 161, 21]}, "seebeck_coefficient_by_axis_microvolt_per_K": {"a": {"300 K": [457, 264, 102, 28], "600 K": [554, 357, 174, 57], "900 K": [613, 416, 226, 86]}, "c": {"300 K": [464, 268, 100, 20], "600 K": [550, 352, 166, null], "900 K": [602, 404, 213, 71]}}, "conductivity_over_relaxation_time_1e18_per_ohm_m_s": {"300 K": [0.054, 0.54, 5.0, 33], "600 K": [0.049, 0.49, 4.6, 32], "900 K": [0.044, 0.44, 4.2, 30]}, "conductivity_over_relaxation_time_by_axis_1e18_per_ohm_m_s": {"a": {"300 K": [0.056, 0.55, 5.1, 36], "600 K": [0.05, 0.5, 4.8, 35], "900 K": [0.046, 0.46, 4.4, 34]}, "c": {"300 K": [0.051, 0.51, 4.8, 27], "600 K": [0.046, 0.46, 4.3, 26], "900 K": [0.04, 0.4, 3.8, 24]}}, "undoped_seebeck_coefficient_microvolt_per_K": {"900 K": -293}, "undoped_seebeck_coefficient_with_scattering_by_density_of_states_microvolt_per_K": {"900 K": -406}, "undoped_seebeck_coefficient_by_axis_microvolt_per_K": {"a": {"900 K": -389}, "c": {"900 K": null}}, "undoped_conductivity_over_relaxation_time_1e18_per_ohm_m_s": {"900 K": 2e-05}, "undoped_conductivity_over_relaxation_time_by_axis_1e18_per_ohm_m_s": {"a": {"900 K": 2.3e-05}, "c": {"900 K": 1.4e-05}}, "undoped_carriers_of_each_sign_per_cm3": {"900 K": 180000000000000.0}, "fermi_level_below_the_valence_band_top_eV": {"300 K": [-0.07, 0.0, 0.09, 0.37], "600 K": [-0.2, -0.08, 0.07, 0.36], "900 K": [-0.36, -0.18, 0.02, 0.34]}, "conductivity_mass_in_electron_masses": {"300 K": [0.52, 0.53, 0.56, 0.85], "600 K": [0.58, 0.58, 0.61, 0.88], "900 K": [0.64, 0.65, 0.67, 0.92]}, "seebeck_mass_in_electron_masses": {"300 K": [0.77, 0.77, 0.79, 0.86], "600 K": [0.79, 0.79, 0.81, 0.91], "900 K": [0.82, 0.82, 0.83, 0.96]}, "highest_power_factor_over_relaxation_time_1e10_W_per_m_K2_s": {"300 K": 5.4, "600 K": 14, "900 K": 24}, "doping_at_that_power_factor_per_cm3": {"300 K": 5e+19, "600 K": 2e+20, "900 K": 3e+20}, "seebeck_coefficient_at_that_power_factor_microvolt_per_K": {"300 K": 141, "600 K": 143, "900 K": 146}, "gap_of_these_bands_eV": 2.03}, "ground_state": {"method": "r²SCAN+rVV10", "program": "dft", "energy_above_hull_meV_per_atom": 13, "magnetic_order": "none"}, "notes_on_the_results": {"notes": ["The bands are r²SCAN's, corrected by a fit to HSE06's own levels at 36 k-points. Near the edges the fit misses a point that is left out of it by about 1 meV, on average.", "The bands have a gap of 2.03 eV, against a gap of 1.74 eV in r²SCAN with spin–orbit coupling.", "The sums count the calculated bands' states within 1.2 eV of the band edges, with BoltzTraP2's limit on the Fermi function's argument (fd._FD_XMAX) set to 60. For the second set, our script finds the mean squared velocity at each energy in bins of 0.005 meV, on up to eight randomly shifted k-meshes.", "BoltzTraP2 interpolated the bands from 394 k-points that symmetry leaves distinct, and misses further points near the edges by about 1 meV. The crystal's lattice planes lie up to 16.8 Å apart, so each k-point near a band edge was put on a line of 16 across the zone, at right angles to those planes. As a check, the sums were repeated with lines of half as many, and with a Fourier series that is smoother from one line to the next, each time with other random shifts. That changes the given tables of Seebeck coefficients and conductivities by 5% or less, with a coefficient's size taken as at least 86 μV/K and at most 500. Any that it changes by over 5%, or doesn't give, is null, as is an axis's coefficient wherever its conductivity is. So is any mass or power factor that rests on one, or itself changes by over 10%, or whose best doping isn't settled.", "The undoped values hang on the gap, and the coefficient above all on the assumption that electrons and holes have the same relaxation time. At 900 K they hold only for a perfect crystal, since a real one's defects can outnumber so few carriers. At 300 and 600 K so few carriers cross the gap that they aren't given."]}, "run_times": {"this_property": ["r²SCAN single point, 2 runs (10 atoms): 7 s (25 k-points) and 12 s (128 k-points) on 4 vCPUs (AMD EPYC).", "r²SCAN single point with band energies, 2 runs (10 atoms, 25 k-points): 10 s (bands at 6 k-points) and 15 s (bands at 31 k-points) on 4 vCPUs (AMD EPYC).", "r²SCAN+SOC single point with band energies, 5 runs (10 atoms, 25 k-points): from 14 s (bands at 6 k-points) to 54 s (bands at 60 k-points) on 16 vCPUs (Intel Xeon), summing to 2.6 min.", "Gaussian-process model of a hybrid's correction to the bands, 3 runs: 1 to 2 s each on 4 vCPUs (AMD EPYC), summing to 4 s.", "HSE06+SOC single point with band energies, 4 runs (10 atoms, 25 k-points, light settings): from 53 s (bands at 9 k-points) to 2.5 min (bands at 6 k-points) on 32 vCPUs, summing to 5.3 min.", "r²SCAN+SOC single point with band energies, 3 runs (10 atoms, 25 k-points): from 45 s (bands at 92 k-points) to 2.8 min (bands at 93 k-points) on 16 vCPUs (Intel Xeon), summing to 4.4 min.", "BoltzTraP2, band interpolation and Boltzmann transport, 3 runs (10 atoms, 14 bands): from 29 s (226 irreducible k-points) to 32 s (394 irreducible k-points) on 4 vCPUs (Intel Xeon), summing to 91 s.", "Together these used 4.9 vCPU-hours."]}}